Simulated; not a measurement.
{"formula": "Sc3C", "space_group": "R-3m", "property": "surface energy and work function", "of": {"face": "(0 0 0 1)", "termination": "half a plane of C, with Sc at 1.23 Å beneath it as cut"}, "method": {"name": "r²SCAN on a slab", "program": "dft", "known_error": "In our r²SCAN tests on four faces of Fe and Ni, work functions were 0.25 to 1.0 eV too low, and Fe's mean surface energy matched measurement; other magnets' are untested."}, "notes": ["The slab was started in the crystal's magnetic order, and no other was tried at the face.", "The surface stress is rough: in our test on one face of a metal, it went from 0.8 to 1.9 N/m with the mesh and the thickness.", "The moments are sizes, for each element's outermost atoms, however deep those lie. Each is within a sphere whose radius is about 0.4 of its atom's shortest bond, so a change in that bond at the face changes the value by that alone.", "The cut leaves half of one plane on each side, and a face that ends in a whole plane can have very different values.", "The cut breaks 31.4 Sc–C (2.28 Å) and 31.4 Sc–Sc (3.11 Å) bonds per nm², for the two new faces together.", "The slab is bare and stoichiometric. A learned potential (PET-OMat) chose its cut and starting positions, from which r²SCAN relaxed it. A reconstruction may have been missed, and no other thickness was tried.", "The remaining notes are on the crystal's structure and ground state.", "r²SCAN can give a metal moments that are too large, or that the real one lacks, and can choose the wrong order."], "caution": "Some of these results are doubtful; see the notes after them.", "values": {"surface_energy_J_per_m2": 0.94, "work_function_eV": 3.9, "tensile_surface_stress_averaged_over_directions_N_per_m": -0.2, "outer_atoms_move_out_from_slab_middle_A": {"C": -2.8}, "moment_within_spheres_of_topmost_atoms_μB": {"Sc": 0.22}, "their_moment_within_spheres_in_the_crystal_μB": {"Sc": 0.04}}, "structure": {"cell": {"a": 3.321, "c": 25.114}, "sites": [["Sc", "3a", 0, 0, 0], ["Sc", "6c", 0, 0, 0.2155], ["C", "3b", 0, 0, 0.5]], "relaxed_in": "r²SCAN", "starting_structure": "a calculated one from the Alexandria database", "slab": {"atoms": 16, "thickness_A": 16.7, "surface_cell": {"a": 3.32, "b": 5.75, "gamma": 90.0}}}, "ground_state": {"method": "r²SCAN", "program": "dft", "energy_above_hull_meV_per_atom": 78, "magnetic_order": "antiferromagnetic"}, "notes_on_the_results": {"notes": ["Relaxing forms new Sc–C bonds of 2.25 Å in place of severed ones.", "It moves C atoms by up to 2.8 Å, so the values are of a face that has rearranged, and may no longer end as it was cut.", "Another cut of this face gives 0.94 J/m², as the mean of its two sides."]}, "run_times": {"this_property": ["The learned potential PET-OMat, first guess at the structure, which DFT may not use (8 atoms): 7 s on 4 vCPUs (AMD EPYC).", "The learned potential PET-OMat, screening and relaxations of candidate slabs, 3 runs (at most 96 atoms): from 56 s (1 face) to 2.9 min (13 faces) on 16 vCPUs (AMD EPYC), summing to 4.9 min.", "r²SCAN relaxation in a fixed cell, 7 runs (spin-polarised, cell with vacuum): from 20 s (8 atoms, 121 k-points, 5 steps) to 3.6 min (32 atoms, 33 k-points, 7 steps) on 16 vCPUs, summing to 14 min.", "r²SCAN single point (8 atoms, 289 k-points, spin-polarised, cell with vacuum): 90 s on 4 vCPUs (Intel Xeon).", "r²SCAN single point, 8 runs (spin-polarised): from 41 s (8 atoms, 1,564 k-points) to 3.7 min (16 atoms, 680 k-points) on 16 vCPUs, summing to 16 min.", "Together these used 9.2 vCPU-hours.", "These runs were for 5 cuts of its faces together."]}}